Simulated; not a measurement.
{"formula": "La2Mg4PtAg", "space_group": "Amm2", "property": "surface energy and work function", "of": {"face": "(0 1 0)", "termination": "La2Mg4PtAg, with La2Mg4PtAg at 2.23 Å beneath it as cut"}, "method": {"name": "r²SCAN on a slab", "program": "dft", "known_error": "In our r²SCAN tests, work functions were 0.2 eV too low on average and up to 0.7 (37 faces of 16 crystals), and five elements' mean surface energies within 21% of measurement; compounds' are untested."}, "notes": ["The surface stress is rough: in our test on one face of a metal, it went from 0.8 to 1.9 N/m with the mesh and the thickness.", "The cut breaks 18.3 La–Mg (3.47 to 3.57 Å), 4.6 Mg–Ag (2.91 Å), 4.6 Mg–Mg (3.15 Å), 4.6 Mg–Pt (2.82 Å), 2.3 La–Ag (3.16 Å) and 2.3 La–Pt (3.18 Å) bonds per nm², for the two new faces together.", "The slab is bare and stoichiometric. A learned potential (PET-OMat) chose its cut and starting positions, from which r²SCAN relaxed it. A reconstruction may have been missed, and no other thickness was tried.", "The values leave out spin–orbit coupling."], "values": {"surface_energy_J_per_m2": 0.98, "work_function_eV": 3.21, "tensile_surface_stress_averaged_over_directions_N_per_m": 0.5, "outer_atoms_move_out_from_slab_middle_A": {"Mg": {"least": -0.1, "greatest": 0.0}, "Ag": 0.02, "La": -0.13, "Pt": -0.37}}, "structure": {"cell": {"a": 8.324, "b": 4.454, "c": 10.516}, "sites": [["La", "2a", 0, 0, 0], ["La", "2b", 0.5, 0, 0.1168], ["Mg", "4c", 0.1878, 0, 0.7132], ["Mg", "4c", 0.2969, 0, 0.4059], ["Pt", "2a", 0, 0, 0.2835], ["Ag", "2b", 0.5, 0, 0.8298]], "relaxed_in": "r²SCAN", "starting_structure": "a calculated one from the Open Quantum Materials Database", "slab": {"atoms": 40, "thickness_A": 11.1, "surface_cell": {"a": 8.32, "b": 10.52, "gamma": 90.0}}}, "ground_state": {"method": "r²SCAN", "program": "dft", "energy_above_hull_meV_per_atom": 5, "magnetic_order": "none"}, "run_times": {"this_property": ["The learned potential PET-OMat, first guess at the structure, which DFT may not use (8 atoms): 8 s on 4 vCPUs (Intel Xeon).", "The learned potential PET-OMat, screening and relaxations of candidate slabs, 3 runs (at most 112 atoms): from 23 s (1 face) to 2.4 min (13 faces) on 16 vCPUs (AMD EPYC), summing to 3.3 min.", "r²SCAN relaxation in a fixed cell, 5 runs (cell with vacuum): from 45 s (16 atoms, 81 k-points, 4 steps) to 2.8 min (32 atoms, 36 k-points, 5 steps) on 16 vCPUs (Intel Xeon), summing to 8.8 min.", "r²SCAN single point, 10 runs: from 21 s (8 atoms, 1,352 k-points) to 2.2 min (48 atoms, 52 k-points, cell with vacuum) on 16 vCPUs (Intel Xeon), summing to 11 min.", "Together these used 6.2 vCPU-hours.", "These runs were for 5 cuts of its faces together."]}}